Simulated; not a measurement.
{"formula": "Gd2MoO6", "space_group": "C2/c", "property": "lattice thermal conductivity", "of": {"temperature_K": 300}, "method": {"name": "the phonons' Boltzmann equation with three-phonon, four-phonon and isotope scattering but none by spins, and wave-like tunnelling between branches, on forces from r²SCAN", "program": "The DFT code, phono3py 4.13 and FourPhonon 1.3, with our own scripts for the force constants", "known_error": "In our test of r²SCAN near 300 K on 44 crystals that are bonded in three dimensions, it lay typically 13% above single crystals' measured values and 50% above polycrystals', and one in ten was off by a factor of 2. None of those was a metal or a magnet, or held hydrogen."}, "notes": ["The crystal is taken as perfectly ordered, and any mixing of its elements on one kind of site, as in a solid solution, would usually lower the conductivity, and greatly if their masses differ widely.", "The conductivity is a mean over directions, for the perfect lattice as it is at 0 K, whether or not that survives to this temperature.", "The force constants were fitted to the forces in 70 randomly displaced supercells, with Born charges found by perturbation theory with PBEsol+U, on the crystal as relaxed in that.", "The forces are those of the antiferromagnetic state that was calculated, at 0 K. Heat that the spins carry is left out, and so is their scattering of phonons. That scattering would lower the lattice's part, above all where the spins are disordered. In our test at 300 K, MnF₂, MnO and MnTe, and NiO and Fe₂O₃ with a U, came out at 0.7 to 1.4 times their measured conductivities, but Cr₂O₃ at 3.4 times.", "The strongest bonds set the cubic forces' share, which says little of a loosely held atom.", "The carriers' medians are weighted by the heat that each mode carries, and that of the free path needn't be the product of the other two. These medians follow whichever modes still carry the heat, so more scattering can raise them.", "Branches are counted from the lowest at each wavevector.", "The phonons' mesh has 126 wavevectors, and a listed mode's share of the heat is that of all its equivalent wavevectors together. The modes nearest Γ also stand for the longer waves that the mesh misses, so their shares, and those of the lowest frequencies, depend on the mesh.", "Tunnelling between branches is in the conductivity, and is left out of the shares of the heat and of the medians. Tunnelling isn't calculated again for any figure in grains, with one isotope or without four-phonon scattering.", "The grains' walls are taken to scatter every phonon.", "The heat capacity and the diffusivity too are the vibrations' alone.", "Wavevectors q are in the reciprocal axes of the conventional cell.", "The remaining notes are on the crystal's structure and ground state.", "The gap in r²SCAN is typically 20 to 30% too narrow, by our tests.", "r²SCAN can choose the wrong magnetic order, or give one to a crystal that really has none."], "caution": "The crystal's structure or ground state is in some doubt; see the notes after the results.", "structure": {"cell": {"a": 16.542, "b": 11.184, "c": 5.421, "beta": 108.26}, "sites": [["Gd", "4e", 0, 0.1096, 0.25], ["Gd", "4e", 0, 0.6349, 0.25], ["Gd", "8f", 0.1689, 0.1166, 0.881], ["Mo", "8f", 0.1544, 0.3588, 0.4396], ["O", "8f", 0.073, 0.2367, 0.5862], ["O", "8f", 0.0808, 0.4668, 0.4848], ["O", "8f", 0.092, 0.0175, 0.0796], ["O", "8f", 0.1063, 0.2795, 0.1385], ["O", "8f", 0.2276, 0.2971, 0.736], ["O", "8f", 0.2337, 0.4469, 0.3619]], "relaxed_in": "r²SCAN", "starting_structure": "a calculated one from the Materials Project"}, "values": {"conductivity_W_per_m_K": 2.6, "conductivity_by_axis_W_per_m_K": {"a": 2.4, "b": 2.3, "c": 3.1}, "isotopically_pure_conductivity_W_per_m_K": 2.7, "conductivity_in_100_nm_grains_W_per_m_K": 2.1, "lattice_thermal_diffusivity_mm2_per_s": 1.1, "isochoric_heat_capacity_MJ_per_m3_K": 2.43, "heat_carriers": {"median_free_path_nm": 26, "median_speed_km_per_s": 2.5, "median_lifetime_ps": 8.5, "percent_of_heat_capacity_that_carries_half_the_heat": 0.62}, "frequency_below_which_heat_is_carried_cm-1": {"50%": 52, "90%": 178}, "percent_of_heat_by_frequency_cm-1": {"0 to 50": 45, "50 to 100": 37, "100 to 150": 6, "150 to 200": 3, "200 to 250": 2, "250 to 300": 1, "300 to 350": 2, "over 350": 5}, "percent_of_heat_by_branch": {"1": 21, "2": 26, "3": 21, "4": 5, "5": 3, "6": 1, "7 to 108": 22}, "modes_that_carry_the_most_heat": [{"branch": 3, "at": "q = (0, 0, 1/7)", "equivalent_wavevectors": 2, "frequency_cm-1": 52, "speed_km_per_s": 5.3, "lifetime_ps": 16, "percent_of_heat": 5.3}, {"branch": 3, "at": "q = (0, 1/3, 0)", "equivalent_wavevectors": 2, "frequency_cm-1": 51, "speed_km_per_s": 4.9, "lifetime_ps": 11, "percent_of_heat": 3.9}, {"branch": 3, "at": "q = (1/3, 0, 0)", "equivalent_wavevectors": 2, "frequency_cm-1": 38, "speed_km_per_s": 5.2, "lifetime_ps": 15, "percent_of_heat": 3.5}, {"branch": 2, "at": "q = (1/3, 1/3, 0)", "equivalent_wavevectors": 4, "frequency_cm-1": 36, "speed_km_per_s": 2.7, "lifetime_ps": 19, "percent_of_heat": 3.1}, {"branch": 2, "at": "q = (0, 1/3, 1/7)", "equivalent_wavevectors": 4, "frequency_cm-1": 41, "speed_km_per_s": 2.7, "lifetime_ps": 17, "percent_of_heat": 2.7}, {"branch": 3, "at": "q = (1/3, 0, −1/7)", "equivalent_wavevectors": 2, "frequency_cm-1": 50, "speed_km_per_s": 4.7, "lifetime_ps": 8.9, "percent_of_heat": 2.3}, {"branch": 2, "at": "q = (0, 0, 1/7)", "equivalent_wavevectors": 2, "frequency_cm-1": 27, "speed_km_per_s": 2.9, "lifetime_ps": 23, "percent_of_heat": 2.2}, {"branch": 3, "at": "q = (1/3, 1/3, 0)", "equivalent_wavevectors": 4, "frequency_cm-1": 60, "speed_km_per_s": 3.9, "lifetime_ps": 6.5, "percent_of_heat": 2.2}], "heat_capacity_weighted_anharmonic_linewidth_percent_of_frequency": 2.5, "cubic_forces_at_classical_thermal_displacements_percent_of_harmonic": 14, "four_phonon_percent_of_heat_carrying_phonons_scattering": 5, "tunnelling_percent_of_conductivity": 20}, "ground_state": {"method": "r²SCAN", "program": "dft", "energy_above_hull_meV_per_atom": 0, "magnetic_order": "antiferromagnetic", "kind_of_order_is_decided_in_this_method": false}, "notes_on_the_results": {"notes": ["The conductivity would be 4% higher without four-phonon scattering, and unchanged in the relaxation-time approximation.", "Our own correction for the longest sound waves, which phono3py's mesh samples poorly, gives 16% of the conductivity.", "A separate calculation of its harmonic spectrum, by frozen waves, found no imaginary mode at its own wavevectors.", "The remaining notes are on the crystal's structure and ground state.", "The magnetic order is undecided, since the lowest states are too close to rank with confidence."]}, "run_times": {"this_property": ["Drawing of randomly displaced supercells: 5 s on 4 vCPUs (AMD EPYC).", "r²SCAN single point, 74 runs (spin-polarised): from 26 s (108 atoms, 2 k-points) to 3.0 min (180 atoms, 4 k-points) on 16 vCPUs, summing to 92 min.", "PBEsol+U single point (36 atoms, 24 k-points, spin-polarised): 58 s on 4 vCPUs (AMD EPYC).", "PBEsol+U single point (36 atoms, 105 k-points, spin-polarised): 79 s on 16 vCPUs (AMD EPYC).", "PBEsol+U relaxation (36 atoms, 24 k-points, spin-polarised, 7 steps): 55 s on 16 vCPUs (AMD EPYC).", "PBEsol+U single point with band energies, 3 runs (36 atoms, 105 k-points, spin-polarised): from 85 s (bands at 9 k-points) to 2.0 min (bands at 76 k-points) on 16 vCPUs (AMD EPYC), summing to 5.0 min.", "PBEsol+U DFPT permittivity and Born charges with their ground state (36 atoms, 36 k-points, 288-point k-mesh for the field's response in a reduced basis, spin-polarised): 29 min on 32 vCPUs (Intel Xeon).", "phono3py and FourPhonon, phonon Boltzmann transport with three-phonon scattering and randomly sampled four-phonon processes, after a fit of force constants to given forces (36 atoms, 126 three-phonon q-points): 16 min on 16 vCPUs (AMD EPYC).", "Together these used 46 vCPU-hours."]}}